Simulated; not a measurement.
{"formula": "Zr5Te4", "space_group": "I4/m", "property": "surface energy and work function", "of": {"face": "(3 1 0)", "termination": "Te (out of ZrTe), with Zr at 0.28 Å, Te at 1.19 Å, Zr (out of ZrTe) at 2.00 Å and Zr at 2.70 Å beneath it as cut"}, "method": {"name": "r²SCAN on a slab", "program": "dft", "known_error": "In our r²SCAN tests, work functions were 0.2 eV too low on average and up to 0.7 (37 faces of 16 crystals), and five elements' mean surface energies within 21% of measurement; compounds' are untested."}, "notes": ["The surface stress is rough: in our test on one face of a metal, it went from 0.8 to 1.9 N/m with the mesh and the thickness.", "The cut isn't flat, but goes round some atoms.", "The cut breaks 9.0 Zr–Te (2.95 Å) and 9.0 Zr–Zr (3.48 Å) bonds per nm², for the two new faces together.", "The slab is bare and stoichiometric. A learned potential (PET-OMat) chose its cut and starting positions, from which r²SCAN relaxed it. A reconstruction may have been missed, and no other thickness was tried.", "The values leave out spin–orbit coupling."], "values": {"surface_energy_J_per_m2": 0.67, "work_function_eV": 3.49, "tensile_surface_stress_averaged_over_directions_N_per_m": -0.2, "outer_atoms_move_out_from_slab_middle_A": {"Te": -0.01}}, "structure": {"cell": {"a": 10.86, "c": 3.882}, "sites": [["Zr", "2a", 0, 0, 0], ["Zr", "8h", 0.3092, 0.3691, 0], ["Te", "8h", 0.0529, 0.2795, 0]], "relaxed_in": "r²SCAN", "starting_structure": "a measured one from the Crystallography Open Database", "slab": {"atoms": 27, "thickness_A": 10.3, "surface_cell": {"a": 3.88, "b": 17.28, "gamma": 83.6}}}, "ground_state": {"method": "r²SCAN", "program": "dft", "energy_above_hull_meV_per_atom": 0, "magnetic_order": "none"}, "run_times": {"this_property": ["The learned potential PET-OMat, first guess at the structure, which DFT may not use (9 atoms): 10 s on 4 vCPUs (AMD EPYC).", "The learned potential PET-OMat, screening and relaxations of candidate slabs, 3 runs (at most 112 atoms): from 35 s (1 face) to 2.0 min (14 faces) on 16 vCPUs, summing to 3.2 min.", "r²SCAN relaxation in a fixed cell, 3 runs (cell with vacuum): from 99 s (18 atoms, 50 k-points, 4 steps) to 7.0 min (27 atoms, 40 k-points, 4 steps) on 16 vCPUs (AMD EPYC), summing to 13 min.", "r²SCAN single point, 6 runs: from 22 s (9 atoms, 882 k-points) to 94 s (27 atoms, 56 k-points, cell with vacuum) on 16 vCPUs (AMD EPYC), summing to 4.3 min.", "Together these used 5.5 vCPU-hours.", "These runs were for 3 cuts of its faces together."]}}